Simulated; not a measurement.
{"formula": "CoIr", "space_group": "R-3m", "property": "Mössbauer parameters", "of": {"nucleus": "193Ir"}, "method": {"name": "r²SCAN", "program": "dft", "known_error": "These runs use the DFT code's usual PAW data, as the ground state did."}, "notes": ["The hyperfine field rests on the calculated magnetic order, leaves out its orbital and dipolar parts, which can be as large, and isn't given as a value. It has hardly been tested at this nucleus, and may be several times off.", "Spin–orbit coupling is left out, which can move the gradients at and beside Ir. In our tests it moved some heavy elements' by next to nothing, and Bi's in Bi₂Se₃ by over half.", "The gradients are those of the magnetic state, whose order, uneven filling of the orbitals or slight distortion can give a site a gradient or an asymmetry that the structure's symmetry forbids.", "A range runs over a site's atoms, which the magnetic state makes differ.", "The remaining notes are on the crystal's structure and ground state.", "r²SCAN puts the magnetic metals Cr, Fe and Co too low in energy beside many of their compounds, so one that has been made can seem unstable, most of all where that element is among its competing phases.", "r²SCAN can give a metal moments that are too large, or that the real one lacks, and can choose the wrong order."], "caution": "The crystal's structure or ground state is in some doubt; see the notes after the results.", "structure": {"cell": {"a": 2.652, "c": 12.611}, "sites": [["Co", "3a", 0, 0, 0], ["Ir", "3b", 0, 0, 0.5]], "relaxed_in": "r²SCAN", "starting_structure": "a calculated one from the Open Quantum Materials Database"}, "values": {"sites": {"Ir": {"isomer_shift_mm_per_s": {"from": 0.7, "to": 0.8}, "quadrupole_splitting_mm_per_s": {"from": 0.05, "to": 1.49}, "Vzz_1e21_V_per_m2": {"from": 0.29, "to": 9.69}, "asymmetry": 0, "Vzz_axis": "along c", "contact_hyperfine_field_T": null}}}, "ground_state": {"method": "r²SCAN", "program": "dft", "energy_above_hull_meV_per_atom": 46, "magnetic_order": "antiferromagnetic"}, "notes_on_the_results": {"notes": ["The parameters are for atoms at rest. Velocities are for the γ ray of 73 keV. The splitting has the sign of eQVzz, for the ground level's tabulated quadrupole moment Q of +751 mb (Stone, IAEA, INDC(NDS)-0833, 2021).", "At Ir, a coarser mesh of k-points changes the quadrupole splitting by 0.10 mm/s.", "At Ir the calculation gives a contact hyperfine field of size 0.0 to 45.9 T.", "By Löwdin's projections in the DFT code, Ir's d orbitals hold 7.97 electrons, and dxy + dx²−y² − (dxz + dyz)/2 − dz² is −0.17, with z along the axis of Vzz. These counts move charge from anions to cations, so they compare only between sites with like neighbours, and to about 0.03 electron. A positive imbalance makes Vzz more positive, but uneven p orbitals, which aren't counted, often outweigh it.", "The isomer shift is against Ir metal, from the density at the nucleus by a straight line that is fitted to the measured shifts of 7 sites. So few sites make the known error itself unsure, and five of them are complex ions, which we calculated in salts of our own choice.", "The remaining notes are on the crystal's structure and ground state.", "Another structure of this formula, one from the Materials Project in space group P-6m2, lies 35 meV per atom below the crystal.", "In its magnetic order, a distortion shifts atoms by up to 0.01 Å, which is averaged out in the structure that is given."]}, "run_times": {"this_property": ["r²SCAN single point with electric field gradients (8 atoms, 4,096 k-points, spin-polarised): 56 s on 16 vCPUs (Intel Xeon).", "r²SCAN single point with electric field gradients on a coarser k-mesh as a check (8 atoms, 1,728 k-points, spin-polarised): 2.5 min on 4 vCPUs (Intel Xeon).", "r²SCAN single point (8 atoms, 2,700 k-points, spin-polarised): 74 s on 16 vCPUs (AMD EPYC).", "Together these used 45 vCPU-minutes."]}}